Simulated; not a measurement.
{"material": "amorphous Ga₂O₃ on GaP", "family": "amorphous insulators on silicon, germanium and other cubic channels", "design": {"channel": "GaP", "host": "Ga", "guest": null, "share": 0.1, "nitrogen": 0}, "what": "band alignment of amorphous Ga₂O₃ and GaP(001), as the mean of 10 stacks", "method": "A stack is periodic, with two abrupt interfaces on GaP(001), and has no native oxide, interlayer, hydrogen or fixed charge. Both of the channel's faces end in Ga. The insulator has just enough extra anions to take the electrons of the faces' cut bonds. The insulator was melted and quenched between the faces by the learned potential PET-MAD, with every mass set to 25 u, under restraints that keep the channel whole, its back bonds free of anions, the anions apart and the film unpolarised. Then r²SCAN relaxed it for up to about eight steps at one k-point, with the channel's inner planes held, and lined up the two sides by the potentials at their atoms. The insulator's edges are medians over 6 cells of the glass alone, which PET-MAD quenched and r²SCAN relaxed. They are from PBE0 with 1/ε∞ of exact exchange, in one snapshot of PET-MAD's zero-point and 300 K vibrations. The channel's edges are HSE06's at r²SCAN's lattice, with the valence edge raised as spin–orbit coupling raises r²SCAN's. The code is our DFT code, but for the channel's lattice and spin–orbit shift and the glass's ε∞, which are VASP's. The optical permittivity is from r²SCAN in VASP.", "check_against_measurements": {"summary": "This method failed its check, against internal photoemission from one group on 12 channels and photoemission from seven groups on silicon. Between channels, a change in the insulator's conduction edge over the channel's valence edge was 0.68 eV off (root mean square), where 0.5 was allowed and predicting no change gives 0.70. A change of insulator was 0.69 eV off for electrons, against 0.64, and 0.87 for holes, against 0.92. Without silica, both were about twice as far off as predicting no change. Against internal photoemission, the conduction edges of insulators other than silica lay 0.5 eV too low on silicon, on average, and 0.5 eV too high on germanium. Barriers for holes were 0.7 eV too high on average, and Al₂O₃'s and HfO₂'s on silicon 0.9 to 2.3 eV too high. Nine of the alloy channels weren't compared, SiGe among them. The channel's gap, which the barrier for electrons subtracts, is unchecked, as are the density, the permittivity and the bonds.", "properties": {}}, "caveats": ["The potential feels no long-range field, and it sets where the ions near the interface end up, and so the interface's dipole. Melting eight pairs again in r²SCAN moved their mean barriers by up to 0.7 eV, and the standard errors leave that out.", "A stack has a gap if r²SCAN gives it over 0.3 eV at its one k-point. The others are averaged in, and the mean is unsound if they are the majority.", "By our own rule, a cell is partly crystallised if its cations' strongest Bragg peak is over half a perfect crystal's. Glassy ones have 0.15 to 0.4 of it, and some lie between.", "The hybrid's gaps of these glasses can miss those of real films by about 2 eV either way. Silica's is 9.9 eV against a measured 8.9 (Afanas'ev and Stesmans, 2000)."], "percent_of_stacks_with_a_gap": 100.0, "channel_gap_ev": 2.237, "values": {"electron_barrier_ev": -0.652, "hole_barrier_ev": 3.101, "insulator_gap_ev": 4.686, "density_g_cm3": 4.987, "optical_permittivity": 3.396}, "standard_errors_of_sampling": {"electron_barrier_ev": 0.114, "hole_barrier_ev": 0.098, "insulator_gap_ev": 0.081, "density_g_cm3": 0.094, "optical_permittivity": 0.054}, "standard_deviation_between_stacks_ev": 0.303, "with_the_glass_edges_from": {"r2scan": {"electron_barrier_ev": -1.41, "hole_barrier_ev": 1.745}, "hse06": {"electron_barrier_ev": -1.059, "hole_barrier_ev": 2.55}, "dielectric_dependent_pbe0_at_rest": {"electron_barrier_ev": -0.581, "hole_barrier_ev": 3.254}}, "partly_crystallised_but_counted_with_the_rest": {"stacks": "0 of 10", "cells_of_the_glass": "0 of 6"}, "definitions": "The barrier for holes is the channel's valence edge less the insulator's, and that for electrons is the insulator's conduction edge less the channel's. By our own rule, the glass's valence edge passes over one filled level for every 20 anions, which in oxides usually puts it 0.2 to 0.7 eV under the highest, and with nitrogen can put it further. Its conduction edge passes over up to as many empty levels that are spread over fewer than ten atoms.", "run_times": ["r²SCAN and HSE06 on the channel's crystal in our DFT code (8 atoms): 15 s on 16 vCPUs (AMD EPYC).", "melt, quench and vibrations of the glass with PET-MAD, 6 runs (125 atoms): 2,142 to 2,286 s each on 4 vCPUs (AMD EPYC).", "r²SCAN relaxation of the glass in our DFT code, 6 runs (125 atoms): 135 to 645 s each on 16 vCPUs (AMD EPYC, Intel Xeon).", "levels of the glass in our DFT code, once with HSE06 and twice with dielectric-dependent PBE0, 6 runs (125 atoms): 434 to 827 s each on 16 vCPUs (AMD EPYC).", "melt and quench of the insulator on the channel with PET-MAD, 10 runs (245 atoms): 880 to 1,503 s each on 16 vCPUs (AMD EPYC, Intel Xeon).", "r²SCAN relaxation of the stack in our DFT code, 10 runs (245 atoms): 191 to 496 s each on 16 vCPUs (AMD EPYC, Intel Xeon)."]}